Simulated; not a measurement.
{"formula": "Fe2MnSi", "space_group": "P4/mmm", "property": "orbital make-up of the electronic states", "method": {"name": "r²SCAN, with Löwdin's projections of the states", "program": "our DFT code", "known_error": "In our tests on 61 crystals, our DFT code and VASP agreed within 0.05 eV on a centre and 1 point on a share nine times in ten, but another choice of orbitals often changes a share by 10 to 60% of itself, and typically moves a centre by 0.1 eV, or by 0.3 for an early metal's d and 0.7 for a metal's p."}, "notes": ["Our DFT code projects the states on free atoms' orbitals, made orthogonal by Löwdin's method, and our own script averages over energy, so counts and shares are approximate.", "A shell's centre is the mean energy of the middle 80% of its filled states, over all its element's atoms, and its marks are the means around their 10% and 90% points. Its count includes its share of the bonds, so a formally empty shell has one too.", "Energies are from the Fermi level, and states are counted down to −12 eV, or −17 for Si 3p. A shell may have gaps between its marks, so its centre is a mean and needn't be a level. Weight in a distant band can pull a mark far out, and the centre too.", "Densities of states are of both spins, and are converged to about 5%, except beside narrow peaks and in dips. Those at the Fermi level are averaged over about 0.1 eV, so beside a steep edge they take in its tail.", "The rest of the states lies in shells that aren't named, such as most elements' outer s, or in no orbital, as between the atoms. Most metals' empty p shells aren't projected on, so their neighbours' counts and shares take in part of that weight.", "The remaining notes are on the crystal's structure and ground state.", "r²SCAN puts the magnetic metals Cr, Fe and Co too low in energy beside many of their compounds, so one that has been made can seem unstable, most of all where that element is among its competing phases.", "r²SCAN can give a metal moments that are too large, or that the real one lacks, and can choose the wrong order."], "values": {"filled_shells": {"Fe 3d": {"electrons_per_atom": 6.8, "centre_eV": -2.57, "lower_mark_eV": -4.8, "upper_mark_eV": -0.8}, "Mn 3d": {"electrons_per_atom": 5.9, "centre_eV": -2.26, "lower_mark_eV": -4.8, "upper_mark_eV": -0.6}, "Si 3p": {"electrons_per_atom": 3.2, "centre_eV": -4.56, "lower_mark_eV": -6.8, "upper_mark_eV": -1.8}}, "states_at_the_fermi_level_per_eV_per_atom": 0.3, "mean_states_per_eV_per_atom_in_ranges_from_the_fermi_level": {"−1.5 to 0 eV": 0.95, "−0.3 to 0 eV": 0.51, "0 to 0.3 eV": 0.28, "0 to 1.5 eV": 0.62}, "shares_at_the_fermi_level_percent": {"Fe 3d": 53, "Mn 3d": 32, "Si 3p": 8, "the rest": 8}, "states_at_the_fermi_level_per_eV_per_atom_of_its_element": {"Fe 3d": 0.32, "Mn 3d": 0.38, "Si 3p": 0.094}}, "structure": {"cell": {"a": 3.536, "c": 3.724}, "sites": [["Fe", "2e", 0, 0.5, 0.5], ["Mn", "1a", 0, 0, 0], ["Si", "1c", 0.5, 0.5, 0]], "relaxed_in": "r²SCAN", "starting_structure": "a calculated one from the Alexandria database"}, "ground_state": {"method": "r²SCAN", "program": "our DFT code", "energy_above_hull_meV_per_atom": 41, "magnetic_order": "ferromagnetic"}, "notes_on_the_results": {"notes": ["Within 1.5 eV of the Fermi level the density of states, per eV and atom and averaged over about 0.1 eV, is highest (1.63) at the lower end of that range. Within 1.5 eV of the Fermi level it is lowest (0.26) at +0.10 eV."]}, "run_times": {"this_property": ["Our DFT code, r²SCAN single point with density of states (4 atoms, 10×10×10 k-mesh, 6,498-point k-mesh for the density of states, spin-polarised): 46 s on 4 vCPUs (AMD EPYC)."]}}